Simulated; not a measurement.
{"step": "Ir(MeCp)(cod)* → Ir(MeCp)* + cod*", "covered_by": "CO*, 9 in the cell, or 5.6 a nm²", "abbreviations": {"MeCp": "methylcyclopentadienyl, C6H7", "cod": "1,5-cyclooctadiene, C8H12"}, "face": "Ir(111)", "about": "Part of a network of reactions for the thermal atomic layer deposition of Ir on itself. The slab was cut from the crystal at rev-vdW-DF2's lattice (a = 3.859 Å), and is 11.1 Å thick, with its lowest 67% of atoms held. In rev-vdW-DF2's tests of this slab with Cl, CO and an adatom, a finer k-mesh than the energies' moved an energy of adsorption by up to 0.02 eV (1.0%), a wider cell (where the site was the same) by 0.05 eV (2.3%), and more held layers by 0.06 eV (2.9%), where the percentages are of those energies' mean size.", "method": "Plane-wave PAW DFT in our DFT code. rev-vdW-DF2 made the structures and vibrations, from starts that learned potentials proposed, and r²SCAN+rVV10, optB88-vdW and RPBE are single points on those structures. optB88-vdW is close kin to rev-vdW-DF2, so their agreement shows little. RPBE has no dispersion, so it binds large fragments too weakly, to the slab and to each other. A star marks what is adsorbed. Energies are electronic, with no zero-point energy unless they say so. PET-MAD ran with D3 dispersion. The slab is Ir150, with its lowest 100 atoms held, in a cell of 1.61 nm² by 32.5 Å, with a dipole correction. Its k-mesh is 2×2 shifted for structures and 3×3 shifted for energies, which are extrapolated from a Gaussian smearing of 0.2 eV. Each energy had a search for lower electronic states. rev-vdW-DF2's also tested for a magnet, and the other methods have spin only where it found one. In a bond or a structure the slab's atoms are marked (s) and the layer's (l), and z is from the slab's highest atom under the layer alone. Atoms count as bonded within 1.22 times the sum of their covalent radii plus 0.1 Å, and hollows of different stacking aren't told apart. Wavenumbers are with the slab held still, so by the reduced mass the stretch of a bond to one of its atoms is too low, by up to about half where that atom is much the lighter. The layer is held still too, so the stretch of a heavy atom's bond to one of its light atoms can be several times too low. The layer's copies are spectators, and whatever the equation names is added to them. Every structure has that same count, which stay whole on the slab but are arranged anew, and its energy is taken against the layer alone, as its own search arranged it, which needn't be the lowest way. What is added can squeeze the spectators into the rest of a small cell, which can cost more than on a wide face at this coverage. Only a metal atom that is added, bare or in a complex, may bond to spectators, and not if one of its ligands is their like. Any other bond to one counts as another species, and so as another step. Whether such a layer would form, or last at a process's temperature, isn't tested here. Each reactant and product is at its lowest found, in a cell of its own with the whole layer. But Ir(MeCp)(cod)* was sought by landing the free molecule, so a lower form may lie behind a barrier. A path may pass through such a form, and the values still count from the given one.", "the_layer_alone_in_rev-vdW-DF2": {"copies_by_their_bonds": {"C to 1 Ir": 9}}, "search": "The learned potential PET-MAD began 32 scans, tried tops in 80 further arrangements of the spectators, and refined the lowest. DFT tried 3 of its lowest paths, and a lower one may exist. Moves between sites, of the spectators too, are taken to be faster than the step.", "known_errors": ["Against 15 barriers of small molecules on Ru, Rh, Ir and NiAl, derived from measurements (three are those of functionals that match molecular beams, one of them RPBE), the mean absolute error was 0.41 eV (46% of the mean size) in rev-vdW-DF2, 0.50 (55%) in r²SCAN+rVV10, 0.35 (39%) in optB88-vdW and 0.16 (18%) in RPBE. On average rev-vdW-DF2 put the 7 from the gas 0.56 eV (77%) too low, the 5 splittings on the surface 0.29 eV (31%) too low and the 3 recombinations 0.28 eV (22%) too high. In rev-vdW-DF2, 29 differences between them of over 0.2 eV (0.87 on average) were 58% off, and 86% had the right sign. So rev-vdW-DF2 missed our pass mark (0.2 eV and 25%, with differences under 50% off and 85% right in sign). RPBE met it. Trends between faces are barely tested. No measured case had a halogen, a precursor or a large ligand, or was on Mo or a silicide.", "In all 26 whole reactions that were checked against tabulated enthalpies (of metal halides, carbonyls and RuO₄), all four methods put the way from the gaseous precursor to the film too far uphill, by a mean 1.6 to 1.9 eV a molecule (47% to 57% of the mean size). Their spread doesn't show this error, and how it's shared among the steps is unknown.", "That check is of clean faces. Among spectators only two values were checked, water's binding among O on Ru and CO's barrier to burning among O on Rh (with 0.44 of a layer, against the measured 0.5), and the mean absolute error was 0.18 eV (20% of the mean size) in rev-vdW-DF2, 0.33 (37%) in r²SCAN+rVV10, 0.18 (21%) in optB88-vdW and 0.27 (30%) in RPBE. These are too few for a pass.", "A lower arrangement may exist. A fragment that is no step's reactant has seldom had such a start.", "Of 161 random states and tops on covered faces, a search twice as long from another seed found one lower by over 0.1 eV for 29 (18%), by 1.12 eV at most, and only a higher one for 25. It found one for 1 of the 2 that had none.", "In 14 random cases with no spin in the narrower cells, VASP's r²SCAN+rVV10 gave the saddles' heights over their two ends within 0.008 eV of this program's on average (1.0% of their mean size), and 0.04 eV at worst."], "outcome": "The top is a saddle that was converged on DFT's forces, with a negative curvature along its mode. DFT relaxations from its two sides gave the structures before and after it. Those could stop at 0.05 eV/Å, so either may be a shelf and no true minimum. It's the highest point of a path of several stages, not all of which DFT followed. The reactants are still whole on both sides of this saddle, so it only changes how they're bound. A further search went on from there towards the products, and its top lies 1.72 eV lower in rev-vdW-DF2.", "top_above_the_reactants_eV": {"covered": {"rev-vdW-DF2": 1.98, "r²SCAN+rVV10": 1.99, "optB88-vdW": 1.9, "RPBE": 2.55, "range": "0.65 eV, 31% of their mean size (0.09 eV without RPBE)"}, "clean": {"rev-vdW-DF2": 1.68, "r²SCAN+rVV10": 1.67, "optB88-vdW": 1.69, "RPBE": 2.18}}, "top_above_the_free_molecule_eV": {"covered": {"rev-vdW-DF2": 0.87, "r²SCAN+rVV10": 0.56, "optB88-vdW": 0.55, "RPBE": 3.46, "range": "2.91 eV, 214% of their mean size (0.32 eV without RPBE)", "signs": "agree"}, "clean": {"rev-vdW-DF2": 0.39, "r²SCAN+rVV10": 0.03, "optB88-vdW": 0.32, "RPBE": 2.62}}, "rise_of_the_top_from_the_clean_face_eV": {"rev-vdW-DF2": 0.49, "r²SCAN+rVV10": 0.53, "optB88-vdW": 0.23, "RPBE": 0.84, "range": "0.61 eV, 117% of their mean size (0.30 eV without RPBE)", "signs": "agree"}, "rates": {"about": "By transition-state theory, at kT/h over the highest in free energy of the top and the two sides, with no tunnelling, diffusion or count of equivalent paths. Where two fragments meet, a constant is per site, and is to be multiplied by both coverages. The adsorbate's atoms vibrate harmonically on a rigid slab, with imaginary modes and those under 50 cm⁻¹ raised to that, which understates the entropy of what is loosely bound. They leave out the layer's own vibrations and the entropy of its arrangements. The products apart have no energy here, so no rise to them is counted.", "°C": [200, 300, 400], "forward": {"rev-vdW-DF2_zero_point_change_to_the_top_eV": -0.17, "rev-vdW-DF2_prefactor_over_the_top_at_300_°C_per_s": "5.7e+13", "log10_rate_constant_per_s": {"rev-vdW-DF2": [-5.7, -2.2, 0.3], "r²SCAN+rVV10": [-5.8, -2.3, 0.2], "optB88-vdW": [-4.8, -1.5, 0.9], "RPBE": [-11.7, -7.2, -4.0], "range": [6.9, 5.7, 4.9], "range_without_RPBE": [1.0, 0.8, 0.7]}}, "from_the_gas": {"about": "Of an ideal gas that is trapped at every collision, and then either leaves or takes this step, on 15 sites a nm². It assumes a free way to where the path begins, which may be a ready hole in the layer, so the real chance may be orders of magnitude lower.", "collisions_per_site_and_s_at_10_Pa": [4100.0, 3800.0, 3500.0], "log10_chance_per_collision_if_the_way_in_is_free": {"rev-vdW-DF2": [-13.2, -11.6, -10.5], "r²SCAN+rVV10": [-9.9, -8.9, -8.1], "optB88-vdW": [-9.8, -8.8, -8.1], "RPBE": [-40.8, -34.4, -29.8], "range": [31.0, 25.6, 21.7], "range_without_RPBE": [3.4, 2.8, 2.4]}}}, "in_rev-vdW-DF2": {"apart": {"Ir(MeCp)(cod)*": "C to 1 Ir"}, "along_the_path": {"before": {"eV_against_the_top_on_the_structures_mesh": -1.88, "parting_Ir1–C25_Å": 2.11, "bonded": "no bond to the slab"}, "top": {"eV_against_the_top_on_the_structures_mesh": 0.0, "parting_Ir1–C25_Å": 2.1, "bonded": "no bond to the slab"}, "after": {"eV_against_the_top_on_the_structures_mesh": -1.24, "parting_Ir1–C25_Å": 2.17, "bonded": "Ir to 3 Ir"}}, "at_the_top": {"bonds_to_the_slab_Å": "none, and the nearest contact is 2.01 Å", "own_bonds_Å": {"Ir1–C6": 2.25, "C2–C6": 1.49, "Ir1–C7": 2.18, "C6–C7": 1.45, "Ir1–C9": 2.24, "C7–C9": 1.43, "Ir1–C11": 2.14, "C9–C11": 1.42, "Ir1–C13": 2.18, "C6–C13": 1.42, "C11–C13": 1.47, "C15–C17": 1.35, "C17–C19": 1.5, "C19–C22": 1.55, "Ir1–C25": 2.1, "C22–C25": 1.51, "C25–H26": 1.16, "Ir1–C27": 2.1, "C25–C27": 1.44, "C27–H28": 1.16, "C27–C29": 1.51, "C15–C32": 1.5, "C29–C32": 1.54}, "bader_charge_e": 0.52, "bader_charges_e": {"Ir1": 0.46, "C2": 0.03, "C6": -0.04, "C7": -0.09, "C9": -0.06, "C11": -0.07, "C13": -0.08, "C15": -0.04, "C17": -0.03, "C19": 0.05, "C22": 0.05, "C25": -0.2, "C27": -0.19, "C29": 0.07, "C32": 0.05}, "work_function_eV": {"the_layer_alone": 6.1, "with_it": 4.79}, "wavenumbers_cm-1": "122i 31 39 48 54 65 70 82 102 112 147 167 180 195 216 279 289 308 329 343 358 402 414 451 467 505 549 557 596 628 650 670 700 730 760 799 802 803 837 843 861 878 884 896 909 947 954 961 966 989 992 1007 1030 1048 1050 1062 1075 1148 1165 1171 1199 1202 1208 1214 1247 1290 1297 1316 1323 1334 1347 1360 1369 1370 1384 1405 1413 1422 1426 1427 1466 1474 1618 2243 2248 2763 2914 2917 2958 2960 2969 2972 2988 3017 3026 3026 3045 3055 3100 3134 3143 3161", "to_the_nearest_spectators_Å": ["H23–O(l) 2.36", "H20–O(l) 2.44", "H10–O(l) 2.53"], "structure_Å": "Ir1 0.00 0.00 3.58; C2 -0.58 -3.30 3.66; H3 -1.31 -4.06 3.98; H4 -0.54 -3.34 2.55; H5 0.41 -3.59 4.05; C6 -0.98 -1.95 4.13; C7 -1.91 -1.04 3.47; H8 -2.39 -1.24 2.52; C9 -2.12 0.12 4.28; H10 -2.78 0.95 4.06; C11 -1.19 0.03 5.36; H12 -1.04 0.77 6.14; C13 -0.51 -1.27 5.28; H14 0.23 -1.64 5.98; C15 2.32 0.65 5.60; H16 1.95 0.08 6.45; C17 1.88 1.92 5.47; H18 1.15 2.28 6.20; C19 2.32 2.89 4.42; H20 3.36 2.70 4.13; H21 2.29 3.91 4.82; C22 1.41 2.89 3.16; H23 0.48 3.41 3.41; H24 1.91 3.50 2.37; C25 1.06 1.53 2.61; H26 0.27 1.58 1.75; C27 1.86 0.34 2.65; H28 1.64 -0.43 1.80; C29 3.26 0.24 3.21; H30 3.81 -0.55 2.68; H31 3.81 1.17 2.98; C32 3.31 -0.08 4.72; H33 3.14 -1.16 4.84; H34 4.34 0.10 5.08; O(l) -1.76 3.92 2.86; O(l) 5.17 3.76 2.91; O(l) -4.75 2.12 2.98"}}, "notes": ["On the clean face, the reactants are still whole on both sides of the saddle, so it only changes how they're bound.", "In RPBE the reactant lies above the free molecule at this structure, so barriers and rates from that state mean little there."], "run_times": ["a search for a fragment's layers with the learned potential PET-MAD (212 atoms): 5,103 s on 16 vCPUs (AMD EPYC).", "anneals by molecular dynamics, and relaxations with a learned potential, and not DFT (168 atoms): 141 s on one shared H100.", "relaxations with a learned potential, and not DFT (168 atoms): 1 s on one shared H100.", "rev-vdW-DF2 relaxation of a slab in our DFT code, 4 runs (168 atoms): 200 to 463 s each on 16 vCPUs (AMD EPYC, Intel Xeon).", "a run of our DFT code that needed more memory, 2 runs (168 atoms): 357 to 475 s each on 16 vCPUs (Intel Xeon).", "rev-vdW-DF2 single point on a slab in our DFT code, with a search for lower electronic states, 3 runs (168 to 202 atoms): 722 to 1,253 s each on 32 vCPUs (AMD EPYC, Intel Xeon).", "a search for a fragment's poses with the learned potential PET-MAD (184 atoms): 1,918 s on 16 vCPUs (AMD EPYC).", "a search for a step's saddles with the learned potential PET-MAD, 3 runs (184 to 202 atoms): 5,280 to 13,640 s each on 16 vCPUs (AMD EPYC).", "a search for a fragment's poses among spectators with the learned potential PET-MAD (202 atoms): 1,221 s on 16 vCPUs (Intel Xeon).", "rev-vdW-DF2 search for a saddle and its ends in our DFT code, with the learned potential PET-MAD choosing the steps, 2 runs (202 atoms): 3,380 to 6,128 s each on 16 vCPUs (AMD EPYC).", "r²SCAN+rVV10 single point on a slab in our DFT code, with a search for lower electronic states (168 atoms): 895 s on 16 vCPUs (AMD EPYC).", "optB88-vdW single point on a slab in our DFT code, with a search for lower electronic states (168 atoms): 353 s on 16 vCPUs (Intel Xeon).", "RPBE single point on a slab in our DFT code, with a search for lower electronic states (168 atoms): 244 s on 16 vCPUs (AMD EPYC).", "rev-vdW-DF2 single point on a slab in our DFT code, with a search for lower electronic states (168 atoms): 229 s on 16 vCPUs (Intel Xeon).", "r²SCAN+rVV10 single point on a slab in our DFT code, with a search for lower electronic states (202 atoms): 532 s on 32 vCPUs (AMD EPYC).", "optB88-vdW single point on a slab in our DFT code, with a search for lower electronic states (202 atoms): 211 s on 32 vCPUs (AMD EPYC).", "RPBE single point on a slab in our DFT code, with a search for lower electronic states (202 atoms): 276 s on 32 vCPUs (Intel Xeon).", "rev-vdW-DF2 force constants of an adsorbate by finite differences in our DFT code, 6 runs (202 atoms): 1,908 to 8,085 s each on 16 vCPUs (AMD EPYC, Intel Xeon)."]}